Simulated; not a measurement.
{"formula": "Cu2SiTe3", "space_group": "Cc", "property": "phonon spectrum", "method": {"name": "harmonic phonons by finite displacements in r²SCAN+rVV10", "program": "The DFT code for the forces and phonopy 4.13 for the interpolation, with our own scripts for the force constants and sums", "known_error": "In our tests of r²SCAN on insulators without moments, the highest optical frequency at Γ, without any longitudinal shift, was typically 1.3% from the measured one (91 crystals) and the entropy at 298 K 1.2% (62), with nine in ten within about 6 and 4%, but one soft polar mode was 30% too low."}, "notes": ["The force constants are from frozen waves at 6 distinct wavevectors, on a superlattice that is at least 14 Å across.", "The LO–TO splitting is from Born charges and ε∞ found by perturbation theory with r²SCAN.", "The optical frequencies at Γ are without the shift of the longitudinal modes.", "The sums over the modes are given whether or not the crystal survives to each temperature, and leave out anharmonicity and thermal expansion.", "An instability between the calculated wavevectors could be missed, as could a weak one to a uniform strain.", "The Debye temperature is that of a Debye spectrum with the same mean frequency, and can lie far from the usual one, which rests on the sound waves.", "The dispersion's lines are in the reciprocal axes of the conventional cell, and run from Γ up to the wave that doubles the primitive cell. A point with * is interpolated, which is least sure for the lowest branches, and can make a real mode imaginary. At ζ = 0 the longitudinal modes have their shift for that direction.", "Wavevectors q are in the reciprocal axes of the conventional cell. After ≡ comes the shortest equivalent one.", "The values leave out spin–orbit coupling.", "The remaining notes are on the crystal's structure and ground state.", "The ground state's two gaps alone don't show whether spin–orbit coupling has inverted the bands.", "r²SCAN+rVV10 puts Cu's and Ag's filled d levels too high, so such a compound's gap is typically 0.6 to 1.1 eV too narrow, and can close.", "With spin–orbit coupling a gap in r²SCAN+rVV10 is usually too narrow, unless the bands are inverted, so it needn't be nearer the real one than the gap without."], "caution": "The crystal's structure or ground state is in some doubt; see the notes after the results.", "structure": {"cell": {"a": 7.191, "b": 12.532, "c": 7.208, "beta": 108.97}, "sites": [["Cu", "4a", 0, 0.0851, 0], ["Cu", "4a", 0.0127, 0.2534, 0.5045], ["Si", "4a", 0.0219, 0.415, 0.0201], ["Te", "4a", 0.3799, 0.084, 0.1345], ["Te", "4a", 0.3858, 0.2481, 0.6329], ["Te", "4a", 0.391, 0.4151, 0.1265]], "relaxed_in": "r²SCAN+rVV10", "starting_structure": "a calculated one from the Materials Project"}, "values": {"has_imaginary_modes": false, "highest_frequency_cm-1": 375, "optical_frequencies_at_gamma_cm-1": [44, 45, 51, 60, 69, 70, 84, 87, 90, 94, 130, 130, 137, 137, 142, 147, 153, 158, 159, 170, 172, 176, 181, 187, 187, 187, 189, 272, 305, 324, 331, 358, 359], "highest_longitudinal_frequency_at_gamma_cm-1": 366, "frequencies_at_zone_boundary_cm-1": {"q = (0, 0, 1/2)": [35, 35, 38, 38, 55, 55, 72, 72, 86, 86, 90, 90, 98, 98, 128, 128, 140, 140, 148, 148, 160, 160, 173, 173, 180, 180, 185, 185, 189, 189, 290, 290, 335, 335, 358, 358], "q = (1, 0, 0) ≡ (0, 1, 0)": [38, 41, 44, 48, 54, 58, 60, 61, 70, 77, 88, 89, 95, 98, 127, 134, 139, 151, 154, 156, 158, 162, 169, 169, 180, 181, 184, 184, 188, 191, 274, 295, 333, 334, 363, 375], "q = (1/2, 1/2, 1/2)": [43, 45, 49, 52, 56, 58, 61, 63, 68, 71, 79, 81, 105, 110, 121, 126, 140, 148, 152, 154, 162, 165, 171, 173, 179, 181, 184, 185, 187, 188, 284, 286, 340, 344, 363, 369], "q = (1/2, 1/2, 0)": [43, 46, 55, 56, 57, 63, 65, 67, 74, 82, 88, 90, 97, 101, 125, 129, 134, 135, 154, 156, 159, 163, 167, 169, 180, 182, 185, 185, 188, 192, 272, 293, 329, 337, 360, 368], "q = (1, 0, 1/2) ≡ (0, 1, 1/2)": [51, 51, 53, 53, 61, 61, 68, 68, 72, 72, 84, 84, 111, 111, 118, 118, 132, 132, 154, 154, 164, 164, 174, 174, 177, 177, 184, 184, 189, 189, 284, 284, 337, 337, 363, 363]}, "dispersion_cm-1": {"(ζ, 0, 0)": {"ζ = 0": [0, 0, 0, 44, 45, 51, 60, 69, 70, 84, 87, 90, 94, 130, 130, 137, 138, 142, 147, 153, 158, 159, 170, 172, 176, 181, 187, 187, 188, 189, 272, 305, 324, 331, 358, 366], "ζ = 1/2*": [36, 43, 54, 54, 60, 61, 65, 67, 71, 83, 89, 92, 97, 115, 115, 128, 134, 136, 154, 154, 161, 161, 167, 170, 181, 181, 184, 185, 188, 192, 271, 293, 329, 337, 360, 368], "ζ = 1": [38, 41, 44, 48, 54, 58, 60, 61, 70, 77, 88, 89, 95, 98, 127, 134, 139, 151, 154, 156, 158, 162, 169, 169, 180, 181, 184, 184, 188, 191, 274, 295, 333, 334, 363, 375]}, "(0, ζ, 0)": {"ζ = 0": [0, 0, 0, 44, 45, 51, 60, 69, 70, 84, 87, 90, 94, 130, 130, 137, 137, 142, 147, 153, 158, 159, 171, 172, 177, 181, 187, 187, 188, 189, 272, 306, 329, 331, 359, 360], "ζ = 1/2*": [22, 33, 47, 50, 52, 57, 59, 64, 66, 74, 82, 84, 89, 122, 129, 136, 141, 146, 148, 154, 159, 162, 169, 171, 178, 182, 185, 186, 187, 190, 273, 300, 331, 333, 360, 369], "ζ = 1": [38, 41, 44, 48, 54, 58, 60, 61, 70, 77, 88, 89, 95, 98, 127, 134, 139, 151, 154, 156, 158, 162, 169, 169, 180, 181, 184, 184, 188, 191, 274, 295, 333, 334, 363, 375]}, "(0, 0, ζ)": {"ζ = 0": [0, 0, 0, 44, 45, 51, 60, 69, 70, 84, 87, 90, 94, 130, 130, 137, 138, 142, 147, 153, 158, 159, 170, 172, 176, 182, 187, 187, 188, 189, 281, 305, 324, 332, 358, 359], "ζ = 1/4*": [21, 21, 43, 43, 51, 55, 57, 71, 73, 85, 86, 89, 92, 126, 129, 130, 139, 141, 147, 150, 159, 160, 172, 172, 178, 181, 185, 187, 188, 189, 283, 299, 329, 334, 357, 359], "ζ = 1/2": [35, 35, 38, 38, 55, 55, 72, 72, 86, 86, 90, 90, 98, 98, 128, 128, 140, 140, 148, 148, 160, 160, 173, 173, 180, 180, 185, 185, 189, 189, 290, 290, 335, 335, 358, 358]}}, "density_of_states": {"bin_width_cm-1": 20, "percent_of_modes": [0, 2, 14, 12, 8, 3, 10, 8, 13, 14, 0, 0, 0, 2, 4, 0, 5, 2, 4]}, "mean_frequency_cm-1": 154, "mean_frequency_by_element_cm-1": {"Cu": 132, "Si": 300, "Te": 119}, "debye_temperature_of_the_mean_frequency_K": 295, "widest_gap_cm-1": 79, "branch_groups": [{"branches": 30, "range_cm-1": [0, 192], "kinetic_energy_percent": {"Te": 58, "Cu": 40}}, {"branches": 2, "range_cm-1": [271, 306], "kinetic_energy_percent": {"Si": 87, "Te": 12}}, {"branches": 2, "range_cm-1": [324, 344], "kinetic_energy_percent": {"Si": 90, "Te": 10}}, {"branches": 2, "range_cm-1": [357, 375], "kinetic_energy_percent": {"Si": 89, "Te": 11}}], "zero_point_energy_meV_per_atom": 28.6, "vibrational_free_energy_meV_per_atom": {"50 K": 28, "100 K": 22, "200 K": -1, "298 K": -35, "600 K": -183, "1000 K": -438}, "vibrational_entropy_J_per_K_mol_atoms": {"50 K": 5.9, "100 K": 15.0, "200 K": 28.7, "298 K": 37.9, "600 K": 54.8, "1000 K": 67.4}, "isochoric_heat_capacity_J_per_K_mol_atoms": {"50 K": 9.5, "100 K": 16.9, "200 K": 22.0, "298 K": 23.5, "600 K": 24.6, "1000 K": 24.8}, "isochoric_specific_heat_at_298_K_J_per_g_K": 0.262, "mean_on_site_force_constant_N_per_m": {"Cu": 76, "Si": 161, "Te": 137}, "rms_displacement_along_one_axis_at_298_K_Å": {"Cu": 0.125, "Si": 0.1, "Te": 0.101}, "rms_displacement_along_one_axis_at_0_K_Å": {"Cu": 0.051, "Si": 0.051, "Te": 0.039}, "rms_displacement_by_axis_at_298_K_Å": {"Cu": {"a": 0.126, "b": 0.123, "c": 0.126}, "Si": {"a": 0.097, "b": 0.099, "c": 0.101}, "Te": {"a": 0.1, "b": 0.099, "c": 0.104}}}, "ground_state": {"method": "r²SCAN+rVV10", "program": "dft", "energy_above_hull_meV_per_atom": 21, "magnetic_order": "none"}, "notes_on_the_results": {"notes": ["The zone's boundary is listed only where a wave doubles the cell. The softest mode there has 67% of its kinetic energy on Te and 29% on Cu. Cu moves furthest.", "The remaining notes are on the crystal's structure and ground state.", "Only estimates put some other structures of this formula higher, so one may still be lower. They rest on stored DFT results in the DFT code's r²SCAN, shifted by a fit to the scale of the DFT code's r²SCAN+rVV10. Only the shift depends on structures that a learned potential relaxed."]}, "run_times": {"this_property": ["r²SCAN+rVV10 single point, 163 runs: from 13 s (12 atoms, 192 k-points) to 2.1 min (24 atoms, 96 k-points) on 16 vCPUs, summing to 2.7 h.", "r²SCAN DFPT permittivity and Born charges with their ground state (12 atoms, 135 k-points, further k-points of its own for the field's response): 14 min on 4 vCPUs (Intel Xeon 6975P-C).", "phonopy, phonon spectrum and thermal properties from given force constants (12 atoms): 10 s on 4 vCPUs (Intel Xeon).", "phonopy, phonon density of states from given force constants (12 atoms): 5 s on 4 vCPUs (Intel Xeon).", "phonopy, phonon dispersion from given force constants (12 atoms): 1 s on 4 vCPUs (Intel Xeon).", "Together these used 45 vCPU-hours."]}}